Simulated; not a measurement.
{"formula": "CsGaHP3O10", "space_group": "C2", "property": "effective masses", "method": {"name": "r²SCAN without spin–orbit coupling or phonons, as the bare bands' conductivity masses, averaged over each edge's carriers at 300 K", "program": "The DFT code and BoltzTraP2 26.3.1", "known_error": "We have no test on bands as narrow as its holes', whose masses depend strongly on the functional, and whose real carriers often hop as small polarons, while in our tests the electrons' masses of 12 semiconductors were 8% off HSE06's."}, "notes": ["A carrier's mass is the harmonic mean over directions.", "The distance to the next band is the least at one k-point, among the states within 0.1 eV of the edge.", "Values are capped at 50 mₑ. A heavier mass is only rough, and the interpolation's noise can make it far too light.", "Coordinates of k are in the reciprocal axes of the conventional cell.", "The remaining notes are on the crystal's structure and ground state.", "The gap in r²SCAN is typically 20 to 30% too narrow, by our tests."], "values": {"electron_mass_mₑ": 0.5, "electron_masses_by_direction_mₑ": {"at 2° from [10−1]": 0.46, "along b": 0.52, "at 24° from the normal to the ab plane": 0.53}, "electron_density_of_states_mass_mₑ": 0.49, "effective_density_of_conduction_states_at_300_K_per_cm3": 8.7e+18, "conduction_bottom_at": "Γ", "distance_to_the_next_conduction_band_eV": 1.71, "hole_mass_mₑ": 9.0, "hole_masses_by_direction_mₑ": {"along a": 3.4, "along b": 34, "normal to the ab plane": "over 50"}, "hole_density_of_states_mass_mₑ": 12, "effective_density_of_valence_states_at_300_K_per_cm3": 1.1e+21, "valence_top_at": "zone-boundary point k = (0, 1, 0)", "distance_to_the_next_valence_band_eV": 0.11}, "structure": {"cell": {"a": 9.066, "b": 8.756, "c": 6.23, "beta": 111.88}, "sites": [["Cs", "2a", 0, 0, 0], ["Ga", "2b", 0, 0.6645, 0.5], ["H", "2b", 0, 0.2541, 0.5], ["P", "2a", 0, 0.5678, 0], ["P", "4c", 0.1819, 0.3831, 0.3946], ["O", "4c", 0.0517, 0.6603, 0.8383], ["O", "4c", 0.0596, 0.2568, 0.3579], ["O", "4c", 0.1431, 0.4581, 0.1384], ["O", "4c", 0.1494, 0.8297, 0.534], ["O", "4c", 0.1658, 0.5103, 0.5495]], "relaxed_in": "r²SCAN", "starting_structure": "a measured one from the Crystallography Open Database"}, "ground_state": {"method": "r²SCAN", "program": "dft", "energy_above_hull_meV_per_atom": 0, "magnetic_order": "none"}, "notes_on_the_results": {"notes": ["Holes, whose edge lies at the zone-boundary point k = (0, 1, 0): 3.36 mₑ along a, 34.0 along b and 180 normal to the ab plane, with a harmonic mean of 9.03. Their density-of-states mass, with all bands and valleys, is 12.3 mₑ. At the edge's own wavevector, the next band lies 0.44 eV lower. Among the states within 0.1 eV of the edge, that vertical distance falls to about 0.11 eV."]}, "run_times": {"this_property": ["r²SCAN single point with band energies, 5 runs (16 atoms, 45 k-points): from 12 s (bands at 72 k-points) to 26 s (bands at 298 k-points) on 16 vCPUs (AMD EPYC), summing to 86 s.", "BoltzTraP2, band interpolation and Boltzmann transport (16 atoms, 4 bands, 518 irreducible k-points): 4 s on 4 vCPUs (AMD EPYC).", "Together these used 23 vCPU-minutes."]}}